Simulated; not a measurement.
{"formula": "MgCr7(SO4)12", "space_group": "P1", "property": "magnetic moments under pressure", "method": {"name": "r²SCAN+U (U = 1 eV on Cr), from cells of slightly less and more volume with the shape and atoms relaxed, at 0 K", "program": "dft", "known_error": "In our tests of r²SCAN on three strongly magnetic metals, the net moment's fall with pressure was within 12% of the measured one in two of them, but three times too small in YFe₂, and in 29 crystals whose d ln m/d ln V was 1 or more, another meta-GGA found no magnetic order in half, and typically differed by a factor of two in the rest."}, "notes": ["The remaining notes are on the crystal's structure and ground state.", "r²SCAN+U can choose the wrong magnetic order, or give one to a crystal that really has none."], "caution": "The crystal's structure or ground state is in some doubt; see the notes after the results.", "values": {"log_moment_slope_with_log_volume": 0.01, "hydrostatic_bulk_modulus_GPa": 58.5}, "structure": {"cell": {"a": 8.135, "b": 8.753, "c": 14.089, "alpha": 74.42, "beta": 89.98, "gamma": 62.32}, "sites": [["Mg", "1a", -0.0001, 0, 0.0006], ["Cr", "1a", 0.1871, 0.6219, 0.3966], ["Cr", "1a", 0.2325, 0.533, 0.7445], ["Cr", "1a", 0.4293, 0.1439, 0.1407], ["Cr", "1a", 0.4942, 0.0094, 0.4981], ["Cr", "1a", 0.6926, 0.6178, 0.8968], ["Cr", "1a", 0.7347, 0.5315, 0.2446], ["Cr", "1a", 0.9264, 0.1437, 0.6445], ["S", "1a", 0.0456, 0.3278, 0.4476], ["S", "1a", 0.3763, 0.8246, 0.6953], ["S", "1a", 0.4431, 0.8243, 0.3405], ["S", "1a", 0.4482, 0.8202, 0.0504], ["S", "1a", 0.4775, 0.3292, 0.2993], ["S", "1a", 0.4808, 0.3297, 0.589], ["S", "1a", 0.5448, 0.3292, 0.9452], ["S", "1a", 0.8793, 0.8217, 0.1985], ["S", "1a", 0.9403, 0.8256, 0.5515], ["S", "1a", 0.9419, 0.8213, 0.8412], ["S", "1a", 0.9798, 0.3275, 0.7996], ["S", "1a", 0.9845, 0.3267, 0.0906], ["O", "1a", 0.0016, 0.6828, 0.649], ["O", "1a", 0.0164, 0.8355, 0.137], ["O", "1a", 0.0134, 0.157, 0.0798], ["O", "1a", 0.035, 0.1575, 0.8754], ["O", "1a", 0.0832, 0.7772, 0.485], ["O", "1a", 0.0836, 0.4675, 0.4668], ["O", "1a", 0.1222, 0.3846, 0.8106], ["O", "1a", 0.1315, 0.6838, 0.8296], ["O", "1a", 0.1593, 0.3103, 0.1338], ["O", "1a", 0.2014, 0.9977, 0.6733], ["O", "1a", 0.219, 0.1533, 0.4694], ["O", "1a", 0.2786, 0.8362, 0.0067], ["O", "1a", 0.2909, 0.4714, 0.308], ["O", "1a", 0.2945, 0.7777, 0.3272], ["O", "1a", 0.3371, 0.3798, 0.655], ["O", "1a", 0.3394, 0.6838, 0.6757], ["O", "1a", 0.3948, 0.9959, 0.264], ["O", "1a", 0.4087, 0.3121, 0.011], ["O", "1a", 0.4156, 0.9938, 0.0631], ["O", "1a", 0.421, 0.4717, 0.4914], ["O", "1a", 0.4552, 0.8449, 0.44], ["O", "1a", 0.4557, 0.7738, 0.7994], ["O", "1a", 0.4626, 0.3825, 0.84], ["O", "1a", 0.4671, 0.309, 0.1997], ["O", "1a", 0.5088, 0.8451, 0.6288], ["O", "1a", 0.508, 0.681, 0.1509], ["O", "1a", 0.5137, 0.1564, 0.577], ["O", "1a", 0.5292, 0.1556, 0.3753], ["O", "1a", 0.5766, 0.4746, 0.9629], ["O", "1a", 0.5981, 0.7683, 0.9874], ["O", "1a", 0.6247, 0.3778, 0.3132], ["O", "1a", 0.6299, 0.6794, 0.3335], ["O", "1a", 0.6556, 0.3092, 0.6339], ["O", "1a", 0.7037, 0.9962, 0.1739], ["O", "1a", 0.7175, 0.1605, 0.9657], ["O", "1a", 0.7653, 0.8452, 0.5074], ["O", "1a", 0.7912, 0.4703, 0.808], ["O", "1a", 0.7989, 0.7688, 0.8229], ["O", "1a", 0.8392, 0.6816, 0.1792], ["O", "1a", 0.8407, 0.3815, 0.1574], ["O", "1a", 0.8885, 0.9965, 0.7652], ["O", "1a", 0.9064, 0.9987, 0.5641], ["O", "1a", 0.9113, 0.308, 0.5127], ["O", "1a", 0.9217, 0.4706, 0.9926], ["O", "1a", 0.9472, 0.7724, 0.3055], ["O", "1a", 0.9525, 0.8358, 0.9402], ["O", "1a", 0.9653, 0.3117, 0.6986], ["O", "1a", 0.9675, 0.3794, 0.3427]], "relaxed_in": "r²SCAN+U (U = 1 eV on Cr)", "starting_structure": "a calculated one from the Alexandria database"}, "ground_state": {"method": "r²SCAN+U", "program": "dft", "energy_above_hull_meV_per_atom": 8, "magnetic_order": "ferromagnetic", "kind_of_order_is_decided_in_this_method": false}, "notes_on_the_results": {"notes": ["With 2% less and more volume (steps of 0.02 in ln V), and the shape and atoms relaxed, in the same magnetic order, the pressure changes by +1.21 and −1.13 GPa, which is a bulk modulus of 58.5 GPa. Each 1% of volume changes a by 0.36%, b by 0.30% and c by 0.37%, and the angles too.", "The integral of the spin density's size, which is 0.32 μB per atom, changes by +0.12% when squeezed and by +0.14% when stretched, so d ln m/d ln V is 0.01. The net moment doesn't change.", "The remaining notes are on the crystal's structure and ground state.", "The magnetic order is undecided, since the lowest states are too close to rank with confidence.", "The ground state's Fermi level lies less than 0.1 eV below a gap of about 3.0 eV, with 1 hole between them for every 68 atoms. A functional without exact exchange, or a high symmetry, can spread out a carrier that the real crystal traps.", "The crystal comes out as a metal with its U, which suits insulators: a U favours moments, and an order of charges or orbitals that would open a gap can be missed."]}, "run_times": {"this_property": ["r²SCAN+U relaxation in a fixed cell, 9 runs (68 atoms, 108 k-points, spin-polarised): from 16 min to 41 min (both of those: 7 steps) on 16 vCPUs (Intel Xeon), summing to 3.8 h.", "r²SCAN+U relaxation in a fixed cell, 2 runs (68 atoms, 108 k-points, spin-polarised, 27 steps): 50 to 51 min each on 32 vCPUs (Intel Xeon).", "Together these used 116 vCPU-hours."]}}